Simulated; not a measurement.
{"material": "amorphous Ge₁₇Sb₈Te₇₅", "family": "selector and phase-change alloys", "design": {"base": "Te", "second": "Sb", "second_percent": 8, "third": "Ge", "third_percent": 17, "fourth": null, "fourth_percent": 0}, "nominal_atomic_percent": {"Ge": 17.0, "Sb": 8.0, "Te": 75.0}, "method": "One cell of this glass, which learned potentials quenched from the melt and DFT then relaxed. One cell's values scatter about the glass's. The melts were cooled under a load, which was chosen to bring six trial glasses near their measured densities. So fast a quench leaves more disorder than a real glass has, and the composition may really crystallise or unmix. VASP then calculated the cells in r²SCAN+rVV10 at one k-point, without spin. A cell counts as relaxed if no force is over 0.15 eV/Å. A learned potential proposes how the ions follow a strain or a field, and directions in which it slides are pinned. That can leave one cell's modulus a fifth too high. The moduli are Voigt's averages, an upper bound. Neighbours are counted within 0.4 Å of the sum of their covalent radii but not across four-membered rings, and their means are over the atoms. The mean bond length averages each kind of bond's median. The formation energy is from the elements' crystals and molecules, whose runs had their own cutoff and k-meshes, with no correction. The electrons' responses are plain r²SCAN's. The spectrum is of independent electrons on a finer mesh, with the empty bands raised by HSE06's shift. Tauc's line is fitted where α is 100,000 to 400,000 per cm. The index is at 1550 nm, from that spectrum alone. The index leaves out the defects' absorption, below the Tauc gap or under 0.25 eV in r²SCAN. A nearly gapless cell's index can be a fifth from the others'.", "check_against_measurements": {"summary": "Against measurements on chalcogenide films and glasses, this method's mean error, and its root-mean-square error in a change, were: density 3% low and 4% (32 cases, and 1 with no value); Young's modulus 14% low and 20% (32 cases); index 7% high and 11% (18 cases); dielectric constant κ 4% high and 24% (8 cases, and 2 with no value); Tauc gap 22% low and 29% (27 cases). Over amorphous materials of all sorts, they were 1% high and 2% for 50 bond lengths, and 1% high and 13% for 53 coordination numbers. Between like materials the Tauc gap did no better than predicting no change. There were too few cases to judge dielectric constant κ. No formation energy or thermal conductivity was compared.", "properties": {"density": {"bar": "met", "least_change_taken_as_resolved": "10%"}, "Young's modulus": {"bar": "missed, with an error in a change of 20%, against a bar of 13% and 44% for predicting no change", "least_change_taken_as_resolved": "22%"}, "refractive index": {"bar": "missed, with an error in a change of 11%, against a bar of 3.5% and 22% for predicting no change", "least_change_taken_as_resolved": "13%"}, "mean bond length": {"bar": "missed, with an error in a change of 2.7% among films, against a bar of 2% and 22% for predicting no change", "least_change_taken_as_resolved": "4%"}, "mean coordination number": {"bar": "missed, with an error in a change of 13% (15% among films), against a bar of 10% and 69% for predicting no change", "least_change_taken_as_resolved": "17%"}}, "failed": {"Tauc gap, between like materials": "an error in a change of 29%, against a bar of 9% and 24% for predicting no change"}}, "atoms_in_the_cell": {"Ge": 17, "Sb": 8, "Te": 75}, "density_g_per_cm3": 5.54, "youngs_modulus_gpa": 19.535, "mean_coordination": 2.46, "mean_bond_length_angstrom": 2.731, "formation_energy_ev_per_atom": 0.058, "refractive_index": 4.407, "tauc_gap_ev": 0.697, "bulk_modulus_gpa": 15.883, "shear_modulus_gpa": 7.542, "hse06_gap_between_levels_at_gamma_ev": 0.375, "failures": ["It gave no response to a field. Its gap in r²SCAN is under 0.25 eV, which is too narrow for a finite field."], "structure_from_the_learned_potential": {"cubic_cell_side_angstrom": 15.024, "positions_angstrom": {"Ge": [[10.826, 8.797, 10.259], [6.491, 11.724, 4.024], [14.599, 3.772, 7.86], [6.828, 6.221, 3.554], [7.963, 1.829, 8.468], [6.382, 2.704, 2.4], [1.945, 12.482, 7.751], [8.254, 5.911, 14.886], [7.249, 2.461, 13.722], [14.089, 3.151, 11.209], [14.79, 5.589, 1.23], [2.726, 8.62, 7.289], [14.437, 8.429, 3.752], [13.115, 6.713, 9.395], [7.486, 13.935, 6.15], [6.781, 0.218, 14.646], [13.297, 12.633, 8.25]], "Sb": [[4.172, 0.916, 7.599], [8.753, 10.217, 6.957], [10.31, 12.802, 10.056], [2.157, 2.703, 0.396], [1.113, 10.352, 4.442], [11.93, 6.31, 13.038], [12.583, 2.835, 14.995], [14.963, 0.077, 13.16]], "Te": [[4.832, 12.476, 13.051], [11.77, 14.325, 2.332], [5.85, 5.861, 12.162], [6.783, 8.405, 0.525], [14.452, 8.13, 1.15], [8.647, 5.59, 6.845], [1.624, 1.886, 11.923], [13.001, 13.278, 10.832], [7.448, 12.384, 8.314], [10.859, 14.427, 7.269], [9.919, 10.747, 11.968], [2.08, 10.276, 1.753], [4.032, 9.807, 10.452], [10.425, 1.404, 1.167], [14.14, 12.357, 4.424], [7.052, 10.263, 10.936], [5.068, 13.654, 5.13], [7.075, 0.222, 2.198], [9.288, 7.46, 12.872], [14.976, 4.801, 13.781], [4.463, 2.95, 4.162], [2.995, 1.119, 2.712], [4.907, 6.949, 1.889], [0.345, 6.408, 5.149], [11.638, 4.79, 10.683], [3.844, 10.95, 6.814], [1.973, 4.811, 2.312], [3.107, 5.271, 12.795], [7.915, 8.38, 9.042], [0.396, 10.827, 13.343], [2.683, 7.671, 14.125], [11.882, 12.784, 15.006], [2.104, 12.641, 12.204], [0.707, 14.007, 6.02], [10.612, 9.223, 0.264], [0.387, 10.968, 9.253], [13.892, 1.6, 8.981], [5.822, 11.669, 1.483], [8.408, 4.21, 2.984], [8.938, 12.595, 4.42], [10.834, 3.2, 5.798], [14.537, 11.865, 0.692], [11.98, 8.557, 4.536], [8.071, 13.17, 13.807], [9.031, 14.834, 11.673], [5.974, 5.742, 5.974], [10.301, 6.77, 1.567], [5.926, 3.091, 11.503], [13.309, 8.402, 11.693], [3.356, 12.761, 1.997], [10.456, 1.37, 9.165], [11.591, 10.403, 8.178], [6.255, 9.389, 5.24], [14.572, 2.672, 3.869], [2.512, 14.441, 9.367], [3.383, 3.458, 8.477], [0.094, 8.844, 7.419], [5.459, 3.67, 0.183], [3.952, 7.354, 9.2], [6.13, 0.293, 9.551], [12.851, 4.604, 2.758], [7.613, 4.311, 9.232], [8.489, 8.213, 3.691], [7.805, 1.527, 5.899], [11.492, 10.551, 2.71], [12.636, 5.162, 6.706], [12.604, 1.068, 5.372], [14.787, 1.118, 0.878], [0.477, 5.397, 9.666], [9.549, 3.612, 13.777], [4.365, 0.138, 13.729], [1.589, 3.273, 6.23], [2.995, 7.374, 4.996], [12.438, 1.297, 12.595], [4.994, 8.886, 13.169]]}}, "structure_relaxed_by_dft": {"cubic_cell_side_angstrom": 15.227, "positions_angstrom": {"Ge": [[10.972, 9.01, 10.49], [6.594, 11.795, 4.094], [14.85, 3.897, 8.029], [6.98, 6.309, 3.688], [8.013, 1.798, 8.632], [6.534, 2.852, 2.431], [1.896, 12.644, 7.837], [8.595, 6.057, 15.098], [7.352, 2.51, 13.901], [14.279, 3.096, 11.352], [15.027, 5.708, 1.161], [2.728, 8.758, 7.347], [14.633, 8.521, 3.843], [13.37, 6.755, 9.545], [7.544, 14.083, 6.25], [6.867, 0.263, 14.84], [13.365, 12.947, 8.067]], "Sb": [[4.177, 0.861, 7.866], [8.938, 10.441, 7.113], [10.503, 13.011, 10.182], [2.191, 2.705, 0.352], [1.091, 10.519, 4.491], [12.07, 6.435, 13.156], [12.673, 2.87, 15.14], [15.057, 0.015, 13.397]], "Te": [[4.868, 12.551, 13.313], [12.02, 14.684, 2.421], [5.688, 5.838, 12.246], [6.879, 8.243, 0.408], [14.646, 8.266, 1.219], [8.664, 5.484, 6.981], [1.492, 1.806, 12.093], [13.259, 13.654, 10.673], [7.582, 12.59, 8.46], [11.081, 14.649, 7.306], [10.15, 11.008, 12.191], [2.043, 10.407, 1.797], [4.219, 9.999, 10.452], [10.567, 1.429, 1.179], [14.278, 12.505, 4.449], [7.276, 10.421, 11.092], [5.162, 13.735, 5.139], [7.231, 0.366, 2.192], [9.464, 7.723, 13.117], [15.099, 4.988, 13.884], [4.511, 3.052, 4.104], [3.181, 1.148, 2.612], [5.069, 6.929, 1.936], [0.517, 6.495, 5.124], [11.797, 4.894, 10.822], [3.869, 11.102, 7.002], [1.996, 4.846, 2.219], [2.947, 5.228, 12.918], [8.018, 8.562, 9.179], [0.355, 10.928, 13.67], [2.39, 7.802, 13.869], [12.0, 12.889, 0.186], [2.119, 12.662, 12.495], [0.591, 14.19, 6.165], [10.799, 9.398, 0.425], [0.319, 11.086, 9.264], [14.034, 1.701, 9.04], [5.972, 11.703, 1.541], [8.58, 4.299, 3.154], [9.034, 12.779, 4.523], [11.219, 3.26, 5.987], [14.659, 12.063, 0.815], [12.182, 8.555, 4.677], [8.194, 13.435, 14.034], [9.171, 15.006, 11.833], [6.038, 5.785, 6.073], [10.488, 6.902, 1.692], [5.933, 3.054, 11.695], [13.456, 8.518, 11.808], [3.505, 12.768, 2.011], [10.526, 1.317, 9.277], [11.691, 10.574, 8.32], [6.334, 9.497, 5.383], [14.921, 2.849, 3.927], [2.501, 14.498, 9.562], [3.393, 3.412, 8.747], [0.094, 8.921, 7.492], [5.726, 3.904, 0.183], [3.945, 7.507, 9.287], [6.205, 0.252, 9.77], [13.113, 4.638, 2.687], [7.631, 4.288, 9.394], [8.542, 8.39, 3.816], [7.842, 1.473, 6.067], [11.618, 10.632, 2.932], [12.945, 5.309, 6.77], [12.967, 1.212, 5.206], [14.942, 1.207, 0.859], [0.519, 5.453, 9.921], [9.693, 3.647, 13.847], [4.417, 15.219, 13.973], [1.71, 3.436, 6.462], [3.071, 7.639, 4.984], [12.547, 1.277, 12.741], [4.79, 8.939, 13.064]]}}, "run_times": ["melt and quench on a learned NEP in LAMMPS, and an anneal on PET-MAD-S 1.6, 6 runs (100 atoms): 608 to 1,194 s each on 4 vCPUs (AMD EPYC, Intel Xeon).", "r²SCAN+rVV10 relaxation in VASP, 6 runs (100 atoms): 799 to 1,720 s each on 16 vCPUs (AMD EPYC).", "a step, with no result, 4 runs: 143 to 7,036 s each on 16 vCPUs (AMD EPYC, Intel Xeon).", "r²SCAN+rVV10 elastic constants in VASP, 6 runs (100 atoms): 1,136 to 2,109 s each on 16 vCPUs (AMD EPYC, Intel Xeon).", "HSE06 levels in VASP, 4 runs (100 atoms): 176 to 264 s each on 16 vCPUs (AMD EPYC).", "r²SCAN optical spectrum in VASP, 4 runs (100 atoms): 516 to 1,547 s each on 16 vCPUs (AMD EPYC)."]}